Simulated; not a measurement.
{"formula": "UAuSi", "space_group": "P-6m2", "property": "plasma frequency and Fermi velocity", "method": {"name": "r²SCAN", "program": "The DFT code and BoltzTraP2 26.3.1", "known_error": "In our tests on 28 metals, its plasma frequencies missed the measured ones by 13% in the median and were mostly too high, most of all in the magnets Fe and FeSn, at 1.7 and 2.6 times the measured."}, "notes": ["BoltzTraP2 interpolated the bands from 360 irreducible k-points. The sums over the Fermi surface are at 300 K, without spin–orbit coupling, averaged over magnetic domains. The plasma frequency is Drude's, unscreened. All electrons are taken to have one mean free path λ, which isn't calculated. Correlations that make electrons heavier are left out.", "In reality an actinide's 5f bands are much changed by spin–orbit coupling and by correlation, which are left out, so these figures are only a rough guide wherever those bands reach the Fermi level.", "These are the figures of the magnetic order that is given, and can change much with that order.", "The remaining notes are on the crystal's structure and ground state.", "A partly filled 5f shell has several states in r²SCAN, and a calculation can end in one that is up to 0.1 eV per atom above the lowest, with another gap and another ranking of the magnetic orders. In our tests, r²SCAN's volumes for metals with moments on uranium ran from 4% too small to 7% too large.", "DFT can miss strong correlation in the 5f bands of uranium, so the real states at the Fermi level may be quite different.", "r²SCAN can give a metal moments that are too large, or that the real one lacks, and can choose the wrong order."], "caution": "The crystal's structure or ground state is in some doubt; see the notes after the results.", "values": {"plasma_frequency_eV": 2.33, "rms_fermi_velocity_1e5_m_per_s": 2.48, "resistivity_times_mean_free_path_1e-16_ohm_m2": 23.4, "lowest_plasma_frequency_eV": 1.81, "highest_plasma_frequency_eV": 3.12, "resistivity_times_mean_free_path_along_best_axis_1e-16_ohm_m2": 13.8, "resistivity_times_mean_free_path_along_worst_axis_1e-16_ohm_m2": 36.1}, "structure": {"cell": {"a": 4.31, "c": 3.97}, "sites": [["U", "1a", 0, 0, 0], ["Au", "1d", "1/3", "2/3", 0.5], ["Si", "1f", "2/3", "1/3", 0.5]], "relaxed_in": "r²SCAN", "starting_structure": "a measured one from the Crystallography Open Database"}, "ground_state": {"method": "r²SCAN", "program": "dft", "energy_above_hull_meV_per_atom": 0, "magnetic_order": "antiferromagnetic"}, "notes_on_the_results": {"notes": ["The plasma frequency is 1.81 eV in the ab plane and 3.12 along c, with a root mean square of 2.33. On their own k-mesh, these sums have 0.72 states per eV and atom at the Fermi level.", "The resistivity times λ is 36.1 × 10⁻¹⁶ Ω m² in the ab plane and 13.8 along c, with a harmonic mean of 23.4.", "The remaining notes are on the crystal's structure and ground state.", "Its volume ends 5% larger than in the measured structure from which it began, which is beyond the usual error.", "The ground state's moments on uranium are the spins alone, without the orbital moments that spin–orbit coupling brings. The real moments on uranium, and their order, may be quite different, and in many such metals they vanish.", "In its magnetic order, a distortion strains the crystal by up to 0.7% and shifts atoms by up to 0.03 Å, which is averaged out in the structure that is given."]}, "run_times": {"this_property": ["r²SCAN single point with band energies, 5 runs (12 atoms, 1,088 k-points, spin-polarised): from 4.5 min (bands at 65 k-points) to 12 min (bands at 320 k-points) on 16 vCPUs (AMD EPYC), summing to 34 min.", "BoltzTraP2, band interpolation and Boltzmann transport, 3 runs (12 atoms, 20 bands): from 6 s (156 irreducible k-points) to 10 s (360 irreducible k-points) on 4 vCPUs (AMD EPYC), summing to 23 s.", "Together these used 9.0 vCPU-hours."]}}